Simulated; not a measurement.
{"formula": "CaEu2I6", "space_group": "P-31m", "property": "effective masses", "method": {"name": "r²SCAN+rVV10 without spin–orbit coupling or phonons, as the bare bands' conductivity masses, averaged over each edge's carriers at 300 K", "program": "The DFT code and BoltzTraP2 26.3.1", "known_error": "We have no test on magnets or on bands as narrow as its holes', whose masses depend strongly on the functional, and whose real carriers often hop as small polarons."}, "notes": ["A carrier's mass is the harmonic mean over directions.", "The distance to the next band is the least at one k-point, among the states within 0.1 eV of the edge.", "A density-of-states mass is that of one band with both spins which would hold as many carriers.", "Spin–orbit coupling on its heavy atoms can change the masses markedly.", "Spin–orbit coupling splits a degenerate valence top, and can make the holes' density-of-states mass lighter.", "The moments are held in their order, which a real crystal may have lost at 300 K. Another order, even of nearly the same energy, can halve or double a heavy mass.", "Values are capped at 50 mₑ. A heavier mass is only rough, and the interpolation's noise can make it far too light.", "r²SCAN+rVV10 puts europium's filled 4f states too high, so the holes here may be theirs where a real crystal's aren't.", "The remaining notes are on the crystal's structure and ground state.", "r²SCAN can make the volume of a compound of divalent Eu 5% too small.", "r²SCAN puts europium's filled 4f states too high, so the real gap may be much wider than r²SCAN's.", "With spin–orbit coupling a gap in r²SCAN+rVV10 is usually too narrow, so it needn't be nearer the real one than the gap without.", "r²SCAN+rVV10 can choose the wrong magnetic order, or give one to a crystal that really has none."], "caution": "Some of these results are doubtful; see the notes after them.", "structure": {"cell": {"a": 7.933, "c": 7.059}, "sites": [["Ca", "1a", 0, 0, 0], ["Eu", "2d", "1/3", "2/3", 0.5], ["I", "6k", 0.3327, 0, 0.2398]], "relaxed_in": "r²SCAN+rVV10", "starting_structure": "a calculated one from the Alexandria database"}, "values": {"electron_mass_mₑ": 0.67, "electron_masses_by_direction_mₑ": {"in the ab plane": 0.55, "along c": 1.2}, "electron_density_of_states_mass_mₑ": 1.0, "effective_density_of_conduction_states_at_300_K_per_cm3": 2.6e+19, "conduction_bottom_at": "M", "distance_to_the_next_conduction_band_of_its_spin_eV": 0.22, "distance_to_the_conduction_bottom_of_the_other_spin_eV": 0.4, "hole_mass_mₑ": "over 50", "hole_masses_by_direction_mₑ": {"in the ab plane": "over 50", "along c": "over 50"}, "hole_density_of_states_mass_mₑ": 27, "effective_density_of_valence_states_at_300_K_per_cm3": 3.6e+21, "valence_top_at": "Γ", "distance_to_the_next_valence_band_of_its_spin_eV": 0.0, "distance_to_the_valence_top_of_the_other_spin_eV": 2.46}, "ground_state": {"method": "r²SCAN+rVV10", "program": "dft", "energy_above_hull_meV_per_atom": 45, "magnetic_order": "ferromagnetic", "kind_of_order_is_decided_in_this_method": false}, "notes_on_the_results": {"notes": ["Holes, whose edge lies at Γ: 100 mₑ in the ab plane and 170 along c, with a harmonic mean of 120. Their density-of-states mass, that of one band with both spins which would hold as many carriers as all their valleys do, is 27.3 mₑ. Three bands of one spin meet at the edge, to within 5 meV. The other spin's edge lies about 2.46 eV lower.", "The gap of these bands, 1.23 eV, is well under HSE06's, 3.25, so their edges may be other states than the real ones, or have other shapes.", "The remaining notes are on the crystal's structure and ground state.", "Another structure of this formula, one built by analogy in space group P2_1/c, lies 31 meV per atom below the crystal.", "The magnetic order is undecided, since the lowest states are too close to rank with confidence.", "The gap depends on the order: in r²SCAN+rVV10 and on the same k-points, another state, with opposed spins and no net moment, has a gap that is 0.11 eV wider."]}, "run_times": {"this_property": ["r²SCAN+rVV10 single point with band energies, 6 runs (9 atoms, 150 k-points, spin-polarised): from 13 s (bands at 24 k-points) to 62 s (bands at 248 k-points) on 16 vCPUs, summing to 4.3 min.", "BoltzTraP2, band interpolation and Boltzmann transport (9 atoms, 18 bands, 621 irreducible k-points): 15 s on 4 vCPUs (AMD EPYC).", "Together these used 69 vCPU-minutes."]}}